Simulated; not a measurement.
{"formula": "AgAsO2", "space_group": "C2", "property": "electric field gradients and quadrupole couplings", "method": {"name": "r²SCAN", "program": "dft", "known_error": "In our tests on 74 crystals, 83 quadrupole couplings of various elements lay typically 10% from the measured ones, and within 25% four times in five, though small ones can be far off."}, "notes": ["The gradients are for atoms at rest. Vzz is the tensor's principal value of largest size. A coupling is the size of eQVzz/h, for the isotope's tabulated quadrupole moment Q (Stone, IAEA, INDC(NDS)-0833, 2021). A site's number counts its element's sites in the structure's order.", "The remaining notes are on the crystal's structure and ground state.", "r²SCAN puts Cu's and Ag's filled d levels too high, so such a compound's gap is typically 0.8 to 1.5 eV too narrow, and can close."], "caution": "Some of these results are doubtful; see the notes after them.", "structure": {"cell": {"a": 9.373, "b": 4.515, "c": 6.743, "beta": 110.75}, "sites": [["Ag", "4c", 0.1142, 0, 0.3272], ["As", "4c", 0.1657, 0.9406, 0.8324], ["O", "4c", 0.2131, 0.5579, 0.9033], ["O", "4c", 0.2255, 0.4964, 0.3197]], "relaxed_in": "r²SCAN", "starting_structure": "a calculated one from the Materials Project"}, "values": {"sites": {"Ag": {"Vzz_1e21_V_per_m2": -6.3, "asymmetry": 0.89}, "As": {"Vzz_1e21_V_per_m2": -26.6, "asymmetry": 0.52, "Vzz_axis": "at 41° to its shortest bond (to O)", "isotope": "75As", "quadrupole_coupling_size_MHz": 200, "highest_NQR_line_MHz": 104}, "O1": {"Vzz_1e21_V_per_m2": 11.4, "asymmetry": 0.68, "isotope": "17O", "quadrupole_coupling_size_MHz": 7.05, "highest_NQR_line_MHz": 1.97}, "O2": {"Vzz_1e21_V_per_m2": 9.51, "asymmetry": 0.24, "isotope": "17O", "quadrupole_coupling_size_MHz": 5.89, "highest_NQR_line_MHz": 1.75}}}, "ground_state": {"method": "r²SCAN", "program": "dft", "energy_above_hull_meV_per_atom": 53, "magnetic_order": "none"}, "notes_on_the_results": {"notes": ["By Löwdin's projections, As's p orbital along the axis of Vzz holds 0.99 electrons, and the two across it 0.64 each on average. These counts move charge from anions to cations, so they compare only between sites with like neighbours, and to about 0.03 electron. In our tests such counts followed large changes of a gradient, but not always those of about 10%.", "Where the asymmetry is near 1, Vzz's sign and axis say little."]}, "run_times": {"this_property": ["r²SCAN single point with electric field gradients (8 atoms, 288 k-points): 18 s on 4 vCPUs (AMD EPYC).", "r²SCAN single point (8 atoms, 288 k-points): 32 s on 4 vCPUs (AMD EPYC).", "Together these used 3.3 vCPU-minutes."]}}